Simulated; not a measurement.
{"formula": "ZnSn(BO3)2", "space_group": "R-3", "property": "spin–orbit splittings at the band edges", "method": {"name": "r²SCAN with spin–orbit coupling", "program": "dft", "known_error": "In our tests on 11 semiconductors with no atom heavier than tellurium, r²SCAN's split-off energies were typically 5% under the measured ones (in Carrier and Wei, arXiv:cond-mat/0403409), while its gaps are usually too narrow, and its spin splittings have had only one test against measurement (Sakano et al., arXiv:1205.3005)."}, "notes": ["The bands, and so the gap, were made self-consistent with spin–orbit coupling, with no atom moved.", "The crystal has an inversion, which with time reversal keeps every level twofold, so no band's spins are split.", "Coordinates of k are in the reciprocal axes of the conventional cell.", "The remaining notes are on the crystal's structure and ground state.", "The gap in r²SCAN is typically 20 to 30% too narrow, by our tests."], "structure": {"cell": {"a": 4.727, "c": 14.937}, "sites": [["Zn", "3a", 0, 0, 0], ["Sn", "3b", 0, 0, 0.5], ["B", "6c", 0, 0, 0.2484], ["O", "18f", 0.0047, 0.2935, 0.2483]], "relaxed_in": "r²SCAN", "starting_structure": "a calculated one, made by putting other elements into a structure from the Materials Project or the Crystallography Open Database and relaxing it with the learned potential PET-OMat"}, "values": {"r²SCAN_gap_without_the_coupling_eV": 3.9, "r²SCAN_gap_with_the_coupling_eV": 3.9, "valence_top_at": "zone-boundary point k = (0, 0.5, 1)", "conduction_bottom_at": "Γ", "valence_spin_splitting_meV": 0, "valence_spin_splitting_coefficient_α_eV_Å": 0, "conduction_spin_splitting_meV": 0, "conduction_spin_splitting_coefficient_α_eV_Å": 0}, "ground_state": {"method": "r²SCAN", "program": "dft", "energy_above_hull_meV_per_atom": 12, "magnetic_order": "none"}, "notes_on_the_results": {"notes": ["Without the coupling, neither edge is a threefold level that lies clear of the other bands, so no split-off energy is given."]}, "run_times": {"this_property": ["r²SCAN+SOC single point with band energies (10 atoms, 100 k-points, with a search for the band edges over many further k-points): 8 s on 16 vCPUs (AMD EPYC)."]}}